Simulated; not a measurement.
{"formula": "SrBi2Nb2O9", "space_group": "Cmc2_1", "property": "elastic stiffness", "method": {"name": "r²SCAN, from the stresses under strains of about 1% with the atoms relaxed, at 0 K", "program": "dft", "known_error": "In our tests of r²SCAN on semiconductors and insulators without moments, the bulk modulus was typically 6% from the measured one (167 crystals), and the shear modulus 4%, mostly too high (57)."}, "notes": ["The constants are the independent ones, in Voigt's notation, with x along a and y in the plane of a and b.", "The first three moduli are a polycrystal's, as Hill's means of Reuss's and Voigt's bounds, and they give the sound speeds and the Debye temperature. The hydrostatic bulk modulus is a single crystal's, in the limit of zero pressure. The minimum conductivity is Cahill's estimate of what vibrations alone would carry in the same solid fully disordered, at high temperature, and isn't the crystal's.", "An elastically stable crystal can still have unstable vibrations.", "The values leave out spin–orbit coupling."], "values": {"bulk_modulus_GPa": 72.0, "shear_modulus_GPa": 54.6, "young_modulus_GPa": 131, "poisson_ratio": 0.2, "elastically_stable": true, "elastic_constants_GPa": {"C11": 119, "C12": 49.8, "C13": 29.7, "C22": 187, "C23": 19.3, "C33": 153, "C44": 41.6, "C55": 60.1, "C66": 57.8}, "density_g_per_cm3": 7.13, "hydrostatic_bulk_modulus_GPa": 71.0, "bulk_modulus_bounds_GPa": [71.0, 73.0], "shear_modulus_bounds_GPa": [53.2, 55.9], "universal_anisotropy_index": 0.29, "bulk_over_shear_modulus": 1.32, "young_moduli_along_x_y_z_GPa": [102, 166, 145], "linear_compressibilities_along_x_y_z_per_TPa": [5.79, 3.28, 5.0], "longitudinal_sound_speed_km_per_s": 4.51, "transverse_sound_speed_km_per_s": 2.77, "mean_sound_speed_km_per_s": 3.05, "debye_temperature_K": 378, "minimum_lattice_thermal_conductivity_W_per_m_K": 0.97}, "measured": ["Measured: density 7.275 g/cm³ (from XRD lattice parameters)."], "structure": {"cell": {"a": 24.981, "b": 5.573, "c": 5.591}, "sites": [["Sr", "4a", 0, 0.25, 0], ["Bi", "8b", 0.1998, 0.2188, 0.078], ["Nb", "8b", 0.0835, 0.2504, 0.4966], ["O", "4a", 0, 0.297, 0.4636], ["O", "8b", 0.0675, 0.0188, 0.7378], ["O", "8b", 0.0847, 0.4754, 0.1987], ["O", "8b", 0.1567, 0.1833, 0.4613], ["O", "8b", 0.2501, 0.479, 0.2829]], "relaxed_in": "r²SCAN", "starting_structure": "a calculated one from the Materials Project"}, "ground_state": {"method": "r²SCAN", "program": "dft", "energy_above_hull_meV_per_atom": 0, "magnetic_order": "none"}, "notes_on_the_results": {"notes": ["The remaining notes are on the crystal's structure and ground state.", "Without spin–orbit coupling, a wide gap in r²SCAN of an oxide of Bi is typically within about 10% of the measured edge of absorption."]}, "run_times": {"this_property": ["r²SCAN relaxation in a fixed cell for the elastic constants, 7 runs (28 atoms, 60 k-points): from 34 s (5 steps) to 89 s (10 steps) on 16 vCPUs (AMD EPYC), summing to 8.0 min."]}}